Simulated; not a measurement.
{"formula": "Sr2P2S6", "space_group": "P2_1/c", "property": "point defect", "of": {"defect": "Br on S's site", "site": ["S", "4e", 0.3602, 0.5037, 0.2589]}, "method": {"name": "HSE06 supercell at one k-point, with the atoms held where r²SCAN left them after a search in PBEsol, and corrected for its size", "program": "VASP 6.6.1, with our DFT code for the band gap and the permittivities, and pydefect 0.10.1 for the correction", "known_error": "Twenty donors' levels were 0.13 eV from measured ones on average, but the eight deeper than 0.1 eV were 0.3 off and the worst 1.2."}, "notes": ["Only the nearest neighbours are listed, so longer bonds may be left out.", "The remaining notes are on the crystal's structure and ground state.", "The gap in r²SCAN is typically 20 to 30% too narrow, by our tests."], "caution": "Some of these results are doubtful; see the notes after them.", "structure": {"cell": {"a": 6.717, "b": 7.632, "c": 11.436, "beta": 124.27}, "sites": [["Sr", "4e", 0.2092, 0.1132, 0.2493], ["P", "4e", 0.1285, 0.6071, 0.0655], ["S", "4e", 0.0894, 0.2025, 0.9415], ["S", "4e", 0.2794, 0.688, 0.9633], ["S", "4e", 0.3602, 0.5037, 0.2589]], "relaxed_in": "r²SCAN", "starting_structure": "a calculated one from the Materials Project"}, "values": {"host_band_gap_eV": 4.27, "stable_charges": [1, -1], "further_charges_may_be_stable": true, "transition_levels": [{"charges": "+1/-1", "above_valence_band_eV": 2.15, "below_conduction_band_eV": 2.12}]}, "ground_state": {"method": "r²SCAN", "program": "our DFT code", "energy_above_hull_meV_per_atom": 0, "magnetic_order": "none"}, "notes_on_the_results": {"notes": ["Charges from +1 to −1 were calculated, in a supercell of 60 atoms whose images lie 10.2 Å apart. There, at one mean-value k-point, away from Γ, VASP relaxed 13 defect structures with PBEsol, and then, with r²SCAN, the best at each charge that the defect held. A relaxation stops, often at its first step in the second functional, once it is predicted to gain under 4 meV more in the first or 8 meV in the second, and that gain is counted. One that runs out of steps may have up to 50 meV left. The size correction (after Kumagai and Oba) uses a static permittivity of 7.9 to 8.9 by axis. Of three sites it is on the one that is lowest at a charge of +1, by 0.03 and 0.04 eV in PBEsol. Its other charges were started only there, and on another site its levels may differ.", "VASP then ran HSE06 on three of the defect's structures and on the perfect cell, with the atoms held. Those are the states that were stable in r²SCAN or might become so, and the hybrid hasn't tested any other charge. The valence-band top is the perfect cell's highest level, moved by r²SCAN's step from its k-point to the true top, and the gap of 4.3 eV is HSE06's by our DFT code.", "As the Fermi level rises through the gap, the defect's charge goes from +1 to −1. (+1/−1) lies 2.15 eV above the valence-band top and 2.12 eV below the conduction-band bottom. It takes more than one electron at once, but there the charge 0 lies 0.04 eV higher, so near that a negative U isn't shown.", "Counting from the valence-band top, the study from r²SCAN's energies, in the same gap, has (+1/0) at 2.13 eV; (0/−1) at 2.22 eV.", "At a charge of +1, it has 1 P at 2.31 Å, where S had 1 P at 2.02 Å. At a charge of −1, it has 3 Sr at 2.98 to 3.40 Å, 1 P at 3.06 Å and 4 S at 3.15 to 3.41 Å, where S had 1 P at 2.02 Å and 2 Sr at 3.06 to 3.13 Å, and lies 1.0 Å off the site.", "HSE06 often makes so wide a gap too narrow, by a few tenths of an eV or, in the widest, by over 2 eV, so levels may lie further from one edge or both than is given, and one just inside the true gap may be missed."]}, "run_times": {"this_property": ["Our DFT code, r²SCAN single point (20 atoms, 24 k-points): 18 s on 4 vCPUs (Intel Xeon Platinum 8259CL).", "Our DFT code, HSE06 single point with band energies (20 atoms, 12 k-points, bands at 1 k-point): 78 s on 16 vCPUs (AMD EPYC).", "Our DFT code, r²SCAN single point with band energies (20 atoms, 36 k-points, bands at 4 k-points): 17 s on 4 vCPUs (AMD EPYC).", "Our DFT code, r²SCAN DFPT Γ-point phonons, permittivity and Born charges with their ground state (20 atoms, 24 k-points, further k-points of its own for the field's response): 48 s on 16 vCPUs (AMD EPYC).", "pydefect, finite-size charge corrections, 14 runs: 2 to 3 s each on 4 vCPUs (AMD EPYC), summing to 39 s.", "Its runs, timed or not, include those on the perfect crystal, and the semilocal search for the defect's structures."]}}